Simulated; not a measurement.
{"formula": "SnO2", "space_group": "P4_2/mnm", "property": "a dopant's or impurity's charge states, levels and formation energy", "of": {"defect": "Rh on Sn's site"}, "series": ["Guests on Sn's site in SnO2 (P4_2/mnm)", "Rh on Sn's site in different crystals"], "results": {"r²SCAN": {"method": {"name": "r²SCAN supercell at one k-point, searched from several starting structures in PBEsol, corrected for its size, and set against HSE06's band edges", "program": "VASP 6.6.1 for the supercells and the alignment of the band edges, and our DFT code for the host's permittivities, gap in HSE06 and competing phases, with our own scripts for the search, the relaxations and the size correction", "known_error": "As it's run here, against 33 measured levels of 4d and 5d metals on a site (21 in Si or Ge), this method was 0.18 eV off on average, or 14% of the gap (35% at worst), and mostly too high, where guessing mid-gap is 26% off. Any that it didn't find in the gap (5) count as at its edge. That passed our mark. The tests of the method as it's run here weren't blind: the calculation, and our rules for which values count, were refined after results on those cases had been seen, though nothing was fitted to them. Formation energies were checked only for 8 interstitial 3d metals in Si, and were 0.43 eV (16%) from measured ones on average, and mostly too low.", "formation_energies": "They are VASP's, all raised by 0.02 eV, which is our DFT code's difference from it on single points at a charge of 0, each with its own elements. That is because VASP's PAW files here are lighter."}, "values": {"host_band_gap_in_HSE06_eV": 2.85, "stable_charges": [1, 0, -1], "further_charges_may_be_stable": true, "transition_levels": [{"charges": "+1/0", "above_valence_band_eV": 1.42, "below_conduction_band_eV": 1.43}, {"charges": "0/-1", "above_valence_band_eV": 2.56, "below_conduction_band_eV": 0.3}], "formation_energy_with_fermi_level_at_valence_band_top_eV": {"+1": -0.75, "0": 0.68, "-1": 3.23}, "formation_energy_with_fermi_level_in_mid_gap_eV": 0.68, "growth_for_these_energies": {"favours_the_defect": "most", "chemical_potentials_from_elements_at_0_K_eV": {"Rh": -0.32, "Sn": -3.05}, "in_equilibrium_with": ["solid RhO₂ from the Materials Project"]}, "unpaired_electrons": {"+1": 2, "0": 1, "-1": 0}, "capture_of_a_carrier": {"charge_before": 1, "captures": "electron", "zero_phonon_line_eV": 1.43, "relaxation_energy_eV": 0.55, "mean_phonon_energy_meV": 76, "huang_rhys_factor": 7.2, "classical_barrier_to_nonradiative_capture_eV": 0.36, "emission_peak_if_radiative_eV": 0.88, "emission_width_at_300_K_eV": 0.5}}, "bader_charges": {"method": "Bader's partition of r²SCAN's density in our DFT code, on VASP's structures and spins, in units of e. They are usually much smaller than formal charges.", "by_the_cell's_charge": {"+2": {"guest": 1.93, "atom_that_it_replaces": 2.63, "nearest_neighbours": [{"element": "O", "count": 6, "mean_charge": -1.03, "in_the_perfect_crystal": -1.31}]}, "+1": {"guest": 1.9, "atom_that_it_replaces": 2.63, "nearest_neighbours": [{"element": "O", "count": 6, "mean_charge": -1.1, "in_the_perfect_crystal": -1.31}]}, "0": {"guest": 1.73, "atom_that_it_replaces": 2.63, "nearest_neighbours": [{"element": "O", "count": 6, "mean_charge": -1.16, "in_the_perfect_crystal": -1.31}]}, "−1": {"guest": 1.47, "atom_that_it_replaces": 2.63, "nearest_neighbours": [{"element": "O", "count": 6, "mean_charge": -1.21, "in_the_perfect_crystal": -1.31}]}}}, "second_code": {"method": "Our DFT code repeated the stable states in r²SCAN as single points on VASP's structures and spins, with its own PAW files and its own energies of the elements. It then searched each for a lower electronic state, with the spin free and the atoms held. The structures, the band edges, any change in a larger supercell and any hydrogen-like estimate are taken from the first calculation, so those aren't checked.", "levels_above_valence_band": {"(+1/0)": {"VASP_eV": 1.42, "dft_eV": 1.45, "difference_as_percent_of_the_gap": 0.9}, "(0/−1)": {"VASP_eV": 2.56, "dft_eV": 2.57, "difference_as_percent_of_the_gap": 0.6}}, "formation_energy_from_the_elements_in_mid_gap": {"VASP_eV": 3.39, "dft_eV": 3.41, "difference_as_percent": 0.6}, "search_by_charge": {"+2": "It found no state more than 0.05 eV lower.", "+1": "It found no state more than 0.05 eV lower.", "0": "It found no state more than 0.05 eV lower.", "−1": "It found no state more than 0.05 eV lower."}}, "g0w0": {"method": "Our DFT code ran G₀W₀ from r²SCAN, without spin–orbit coupling, on the host's own cell, with a k-mesh of 5×3×3, and on the defect's closed shells, with the supercell's 72 sites and one k-point. A closed shell's quasiparticle gives the level with the atoms held, and our own code corrects that for the cell's size, taking its charge as a point. VASP's energy of the relaxation that follows is added where an electron leaves, and subtracted where one arrives. A level that takes several electrons at once is the mean of its steps. These levels weren't converged in the cell's size or checked against measurements, and a d or f level can depend strongly on the functional from which G₀W₀ starts.", "host's_gap_eV": 3.28, "levels": {"(0/−1)": {"r²SCAN's_level_as_percent_of_HSE06's_gap": 90, "G₀W₀'s_level_above_its_valence_band_eV": 2.6, "as_percent_of_its_gap": 79, "steps": [{"from_charge": -1, "to_charge": 0, "G₀W₀'s_level_with_the_atoms_held_eV": 2.02, "r²SCAN's_relaxation_energy_eV": 0.59}]}}}}, "HSE06": {"method": {"name": "HSE06 supercell at one k-point, with the atoms relaxed from where r²SCAN left them after a search in PBEsol, and also from where the other hybrid did, and corrected for its size", "program": "Our DFT code, after the semilocal runs in VASP 6.6.1, with our own scripts for the search, the relaxations and the size correction", "known_error": "As it's run here, against 33 measured levels of 4d and 5d metals on a site (21 in Si or Ge), this method was 0.12 eV off on average, or 10% of the gap (32% at worst), and mostly too high, where guessing mid-gap is 26% off. Any that it didn't find in the gap (6) count as at its edge. That passed our mark. The tests of the method as it's run here weren't blind: the calculation, and our rules for which values count, were refined after results on those cases had been seen, though nothing was fitted to them."}, "values": {"host_band_gap_eV": 2.86, "stable_charges": [1, 0, -1], "transition_levels": [{"charges": "+1/0", "above_valence_band_eV": 0.97, "below_conduction_band_eV": 1.89}, {"charges": "0/-1", "above_valence_band_eV": 2.18, "below_conduction_band_eV": 0.68}], "capture_of_a_carrier": {"charge_before": 1, "captures": "electron", "zero_phonon_line_eV": 1.89, "relaxation_energy_eV": 0.63, "mean_phonon_energy_meV": 79, "huang_rhys_factor": 8.0, "classical_barrier_to_nonradiative_capture_eV": 0.63, "emission_peak_if_radiative_eV": 1.26, "emission_width_at_300_K_eV": 0.55}}}, "DD-RSH-CAM": {"method": {"name": "DD-RSH-CAM supercell at one k-point, with the atoms relaxed from where r²SCAN left them after a search in PBEsol, and also from where the other hybrid did, and corrected for its size", "program": "Our DFT code, after the semilocal runs in VASP 6.6.1, with our own scripts for the search, the relaxations and the size correction", "known_error": "As it's run here, against 31 measured levels of 4d and 5d metals on a site (21 in Si or Ge), this method was 0.17 eV off on average, or 13% of the gap (32% at worst), and mostly too high, where guessing mid-gap is 25% off. Any that it didn't find in the gap (6) count as at its edge. That passed our mark. It gave no value for 2 more. The tests of the method as it's run here weren't blind: the calculation, and our rules for which values count, were refined after results on those cases had been seen, though nothing was fitted to them."}, "values": {"host_band_gap_eV": 4.14, "stable_charges": [2, 1, 0, -1], "further_charges_may_be_stable": true, "transition_levels": [{"charges": "+2/+1", "above_valence_band_eV": 1.18, "below_conduction_band_eV": 2.96}, {"charges": "+1/0", "above_valence_band_eV": 1.53, "below_conduction_band_eV": 2.61}, {"charges": "0/-1", "above_valence_band_eV": 2.82, "below_conduction_band_eV": 1.32}], "capture_of_a_carrier": {"charge_before": 1, "captures": "electron", "zero_phonon_line_eV": 2.61, "relaxation_energy_eV": 0.72, "mean_phonon_energy_meV": 81, "huang_rhys_factor": 8.9, "classical_barrier_to_nonradiative_capture_eV": 1.24, "emission_peak_if_radiative_eV": 1.89, "emission_width_at_300_K_eV": 0.59}}}}, "formation_energy_from_the_elements_in_mid_gap": {"about": "The guest comes from its element at 0 K, and any atom that it replaces returns to its own, so no compound limits their chemical potentials. The Fermi level is in the middle of HSE06's gap, and each method has its own lowest charge there. The elements have r²SCAN's structures and magnetic orders in each method, but for weak moments and moves worth under 0.05 eV, and any change that r²SCAN found in a larger supercell is added in each. Unless it's noted otherwise, the r²SCAN and rev-vdW-DF2 values are VASP's, shifted by our DFT code's difference from it on single points in r²SCAN. The HSE06 value comes from the same code and supercells as its levels, with no dispersion forces. The rev-vdW-DF2 value comes from single points in VASP on r²SCAN's structures and spins, at each charge within 0.5 eV of the lowest in r²SCAN. HSE06's and rev-vdW-DF2's formation energies haven't been checked against measurements. The charge in mid-gap is 0 in r²SCAN, 0 in HSE06, +1 in rev-vdW-DF2. HSE06's value rests on elemental Rh, and a hybrid is poorly suited to a metal with partly filled d bands.", "r²SCAN": {"program": "VASP, shifted towards our DFT code", "charge": 0, "energy_eV": 3.41}, "HSE06": {"program": "our DFT code", "charge": 0, "energy_eV": 3.16, "by_charge_with_fermi_level_at_valence_band_top_eV": {"+1": 2.19, "0": 3.16, "−1": 5.34}}, "rev-vdW-DF2": {"program": "VASP, shifted towards our DFT code", "charge": 1, "energy_eV": 3.02}, "agreement": {"on_the_sign": "they agree", "spread_eV": 0.39, "spread_as_percent_of_the_mean_size": 12}}, "explaining_quantities": {"about": "These are for the first supercell, and the charges that came out stable, except those whose energy is only an estimate. Each functional relaxes from the last one's structure, and stops once it's predicted to gain under 8 meV more (16 in r²SCAN, after its first step), so distances may be a few hundredths of an Å off its own minimum, or still the last one's. One k-point can split bonds that should be equal, by as much as 6% for a soft centre in a narrow gap, and so a splitting of that size doesn't show a real distortion. A guest's move off its site may be false too. Orbitals are Kohn–Sham ones at the supercell's one k-point, which misses the band edges, and count from that functional's own valence-band top with no correction for the cell's charge, so they aren't transition levels. The nearest atoms needn't all be bonded.", "host_band_edges_on_r²SCAN's_structure_with_the_mean_potentials_aligned": {"r²SCAN": {"valence_band_top_eV": 0.0, "conduction_band_bottom_eV": 1.8}, "HSE06": {"valence_band_top_eV": -0.92, "conduction_band_bottom_eV": 1.93}}, "host_static_permittivity_in_r²SCAN_principal_values": [9.6, 12.0, 12.0], "r²SCAN": {"moments_and_shares": "within VASP's atomic spheres", "nearest_atoms_of_the_replaced_atom_Å": {"O": [2.06, 2.06, 2.07, 2.07, 2.07, 2.07]}, "by_charge": {"+2": {"is_settled": false, "nearest_atoms_Å": {"O": [1.94, 1.94, 1.96, 1.96, 1.96, 1.96]}, "guest_off_its_site_Å": 0.0, "largest_move_of_a_host_atom_Å": 0.12, "the_cell's_moment_μB": 1, "moment_on_the_guest_μB": 0.65, "highest_filled_orbital": {"eV": -0.22, "percent_on_the_guest": 1}, "lowest_empty_orbital": {"eV": -0.12, "percent_on_the_guest": 29}}, "+1": {"nearest_atoms_Å": {"O": [1.96, 1.96, 1.98, 1.98, 1.98, 1.98]}, "guest_off_its_site_Å": 0.0, "largest_move_of_a_host_atom_Å": 0.1, "the_cell's_moment_μB": 2, "moment_on_the_guest_μB": 1.11, "highest_filled_orbital": {"eV": -0.15, "percent_on_the_guest": 0}, "lowest_empty_orbital": {"eV": 0.57, "percent_on_the_guest": 56}}, "0": {"nearest_atoms_Å": {"O": [1.98, 1.98, 2.02, 2.02, 2.02, 2.02]}, "guest_off_its_site_Å": 0.0, "largest_move_of_a_host_atom_Å": 0.08, "the_cell's_moment_μB": 1, "moment_on_the_guest_μB": 0.68, "highest_filled_orbital": {"eV": 0.74, "percent_on_the_guest": 59}, "lowest_empty_orbital": {"eV": 1.34, "percent_on_the_guest": 68}}, "-1": {"nearest_atoms_Å": {"O": [2.04, 2.04, 2.06, 2.05, 2.06, 2.06]}, "guest_off_its_site_Å": 0.0, "largest_move_of_a_host_atom_Å": 0.04, "the_cell's_moment_μB": 0, "highest_filled_orbital": {"eV": 1.71, "percent_on_the_guest": 73}, "lowest_empty_orbital": {"eV": 2.9, "percent_on_the_guest": 1}}}}, "HSE06": {"moments_and_shares": "Hirshfeld's and Voronoi's, in our DFT code", "nearest_atoms_of_the_replaced_atom_Å": {"O": [2.06, 2.06, 2.06, 2.06, 2.06, 2.06]}, "by_charge": {"+1": {"nearest_atoms_Å": {"O": [1.95, 1.95, 1.96, 1.96, 1.96, 1.96]}, "guest_off_its_site_Å": 0.0, "largest_move_of_a_host_atom_Å": 0.11, "the_cell's_moment_μB": 2, "moment_on_the_guest_μB": 1.14, "highest_filled_orbital": {"eV": -0.09, "percent_on_the_guest": 0}, "lowest_empty_orbital": {"eV": 1.73, "percent_on_the_guest": 51}}, "0": {"nearest_atoms_Å": {"O": [1.97, 1.97, 2.01, 2.01, 2.01, 2.01]}, "guest_off_its_site_Å": 0.0, "largest_move_of_a_host_atom_Å": 0.09, "the_cell's_moment_μB": 1, "moment_on_the_guest_μB": 0.71, "highest_filled_orbital": {"eV": 0.55, "percent_on_the_guest": 43}, "lowest_empty_orbital": {"eV": 2.7, "percent_on_the_guest": 63}}, "-1": {"nearest_atoms_Å": {"O": [2.05, 2.05, 2.05, 2.05, 2.05, 2.05]}, "guest_off_its_site_Å": 0.0, "largest_move_of_a_host_atom_Å": 0.04, "the_cell's_moment_μB": 0, "highest_filled_orbital": {"eV": 1.42, "percent_on_the_guest": 60}, "lowest_empty_orbital": {"eV": 3.98, "percent_on_the_guest": 1}}}}, "DD-RSH-CAM": {"moments_and_shares": "Hirshfeld's and Voronoi's, in our DFT code", "nearest_atoms_of_the_replaced_atom_Å": {"O": [2.06, 2.06, 2.06, 2.06, 2.07, 2.07]}, "by_charge": {"+3": {"is_settled": false, "nearest_atoms_Å": {"O": [1.9, 1.93, 1.93, 1.96, 1.96, 2.03]}, "guest_off_its_site_Å": 0.13, "largest_move_of_a_host_atom_Å": 0.17, "the_cell's_moment_μB": 4, "moment_on_the_guest_μB": 0.77, "highest_filled_orbital": {"eV": -0.2, "percent_on_the_guest": 1}, "lowest_empty_orbital": {"eV": 3.07, "percent_on_the_guest": 10}}, "+2": {"nearest_atoms_Å": {"O": [1.92, 1.93, 1.95, 1.97, 1.98, 2.01]}, "guest_off_its_site_Å": 0.11, "largest_move_of_a_host_atom_Å": 0.16, "the_cell's_moment_μB": 3, "highest_filled_orbital": {"eV": -0.15, "percent_on_the_guest": 13}, "lowest_empty_orbital": {"eV": 3.26, "percent_on_the_guest": 30}}, "+1": {"nearest_atoms_Å": {"O": [1.94, 1.94, 1.95, 1.95, 1.95, 1.95]}, "guest_off_its_site_Å": 0.0, "largest_move_of_a_host_atom_Å": 0.12, "the_cell's_moment_μB": 2, "moment_on_the_guest_μB": 1.3, "highest_filled_orbital": {"eV": 0.03, "percent_on_the_guest": 0}, "lowest_empty_orbital": {"eV": 3.24, "percent_on_the_guest": 56}}, "0": {"nearest_atoms_Å": {"O": [1.98, 1.98, 2.01, 2.01, 2.01, 2.01]}, "guest_off_its_site_Å": 0.0, "largest_move_of_a_host_atom_Å": 0.09, "the_cell's_moment_μB": 1, "moment_on_the_guest_μB": 0.8, "highest_filled_orbital": {"eV": 0.34, "percent_on_the_guest": 36}, "lowest_empty_orbital": {"eV": 4.41, "percent_on_the_guest": 69}}, "-1": {"nearest_atoms_Å": {"O": [2.05, 2.05, 2.05, 2.05, 2.05, 2.05]}, "guest_off_its_site_Å": 0.0, "largest_move_of_a_host_atom_Å": 0.04, "the_cell's_moment_μB": 0, "highest_filled_orbital": {"eV": 1.09, "percent_on_the_guest": 54}, "lowest_empty_orbital": {"eV": 5.33, "percent_on_the_guest": 1}}}}}, "structure": {"host": {"relaxed_in": "r²SCAN", "relaxed_by": "our DFT code", "cell": {"a": 4.759, "c": 3.201}, "sites": [["Sn", "2a", 0, 0, 0], ["O", "4f", 0.3059, 0.3059, 0]], "starting_structure": "a measured one from the Crystallography Open Database"}, "defect_in_r²SCAN": {"supercell_vectors_Å": [[9.519, 0.0, 0.0], [0.0, 9.519, 0.0], [0.0, 0.0, 9.603]], "the_16_nearest_atoms_from_the_guest_by_charge_Å": {"+2, not settled": [["O", 1.37, 1.37, 0.0], ["O", -1.37, -1.37, 0.0], ["O", 0.89, -0.89, 1.51], ["O", -0.89, 0.89, -1.51], ["O", 0.89, -0.89, -1.51], ["O", -0.89, 0.89, 1.51], ["Sn", 0.0, 0.0, 3.21], ["Sn", 0.0, 0.0, -3.21], ["O", 1.46, -3.31, 0.0], ["O", -3.31, 1.46, 0.0], ["O", 3.31, -1.45, 0.0], ["O", -1.45, 3.31, 0.0], ["Sn", -2.39, 2.39, 1.59], ["Sn", 2.39, -2.39, -1.59], ["Sn", 2.4, -2.39, 1.59], ["Sn", -2.39, 2.4, -1.59]], "+1": [["O", 1.39, 1.39, 0.0], ["O", -1.39, -1.39, 0.0], ["O", 0.89, -0.89, -1.53], ["O", -0.89, 0.89, 1.53], ["O", -0.89, 0.89, -1.53], ["O", 0.89, -0.89, 1.53], ["Sn", 0.0, 0.0, -3.2], ["Sn", 0.0, 0.0, 3.21], ["O", 1.46, -3.31, 0.0], ["O", -1.46, 3.31, 0.0], ["O", -3.31, 1.46, 0.0], ["O", 3.31, -1.46, 0.0], ["Sn", -2.37, -2.37, -1.61], ["Sn", 2.37, 2.37, 1.61], ["Sn", -2.37, -2.37, 1.61], ["Sn", 2.37, 2.37, -1.61]], "0": [["O", 1.4, 1.4, 0.0], ["O", -1.4, -1.4, 0.0], ["O", 0.9, -0.9, -1.56], ["O", -0.9, 0.9, 1.56], ["O", 0.91, -0.9, 1.56], ["O", -0.91, 0.9, -1.56], ["Sn", 0.0, 0.0, 3.19], ["Sn", 0.0, 0.0, -3.19], ["O", 1.46, -3.32, 0.0], ["O", -1.46, 3.32, 0.0], ["O", -3.32, 1.46, 0.0], ["O", 3.32, -1.46, 0.0], ["Sn", 2.36, 2.36, 1.6], ["Sn", 2.36, 2.36, -1.6], ["Sn", -2.36, -2.36, -1.6], ["Sn", -2.36, -2.36, 1.6]], "-1": [["O", 1.44, 1.45, 0.0], ["O", -1.44, -1.45, 0.0], ["O", 0.92, -0.91, 1.6], ["O", 0.92, -0.91, -1.6], ["O", -0.92, 0.91, 1.6], ["O", -0.92, 0.91, -1.6], ["Sn", 0.0, 0.0, -3.18], ["Sn", 0.0, 0.0, 3.18], ["O", 1.46, -3.32, 0.0], ["O", -1.47, 3.32, 0.0], ["O", 3.32, -1.47, 0.0], ["O", -3.32, 1.47, 0.0], ["Sn", 2.35, 2.35, -1.59], ["Sn", 2.35, 2.35, 1.59], ["Sn", -2.35, -2.35, -1.59], ["Sn", -2.35, -2.35, 1.59]]}}}, "notes": {"on all the methods": ["Charges from +3 to −3 were calculated, in a supercell of 72 atoms whose images lie 9.5 Å apart. There, at one mean-value k-point, away from Γ, VASP relaxed 51 defect structures with PBEsol, and then, with r²SCAN, the best at each charge that the defect held. A relaxation stops, often at its first step in the second functional, once it is predicted to gain under 4 meV more in the first or 8 meV in the second (16 after its first step), and that gain is counted. One that runs out of steps may have up to 50 meV left. The size correction (after Kumagai and Oba) uses a static permittivity of 9.6 to 12.0 by axis. Of the structures in PBEsol, 24 began from random distortions, at charges of +2, +1, 0 and −1. Where PBEsol left other forms near the best there, the lowest few were relaxed in r²SCAN too. That stage found no clearly lower state that is counted.", "With r²SCAN, VASP also ran the states that are stable or nearly so in a larger supercell, of 144 atoms whose images lie 13.5 Å apart, but at a charge of +2, a carrier that was held in the first cell didn't stay localised there by our test, which can be too strict. So they all keep the first cell's energies, of which that state's is less sure than usual.", "Only the nearest neighbours are listed, so longer bonds may be left out.", "Every value leaves out spin–orbit coupling, which in r²SCAN hardly changes the host's gap.", "The host was relaxed with its symmetry kept. On a coarser k-mesh that both codes took, VASP's gap with the supercell's PAW files differs from our DFT code's in HSE06 by −0.016 eV (−0.5%), and in DD-RSH-CAM by −0.038 eV (−0.9%).", "DD-RSH-CAM's share of exact exchange comes from the electronic permittivity in r²SCAN, and wasn't made self-consistent. Fitted to the screening in the random-phase approximation on r²SCAN's bands, its inverse range is 1.46 Å⁻¹.", "The search can still miss a lower structure. In 91 settled defects of a random sample, twelve further random starting structures at each charge that they held lowered the least energy at some Fermi level by over 0.1 eV in 11, in r²SCAN's first supercell. The median of those falls was 0.4 eV (17% of the gap), and the largest 1.9 eV. Counting unstable charges too, 27 of 424 states fell by over 0.1 eV. This record's values include no such further random structures.", "To scale any error here, 0.1 eV is 3.5% of this crystal's gap in HSE06. The tests and other runs of ours that the methods' notes cite mostly used earlier builds of the programs."], "on r²SCAN": ["At a charge of +3, HSE06's search found another spin lower, by up to 0.60 eV. That may not have been run or counted in r²SCAN, so its energy there may be too high, and a level wrong or missing.", "Aligned by the mean electrostatic potential, HSE06's valence-band top lies 0.92 eV below r²SCAN's, and its conduction-band bottom 0.13 eV above r²SCAN's, whose gap is 1.80 eV with the supercell's settings. Unless it is said below, a deep level stays put while those edges move, so its depth changes by that edge's shift.", "It isn't clear whether one of its orbitals shifts with a band edge from r²SCAN to HSE06, which leaves its level (+2/+1) unsettled.", "At a charge of −1, it has 6 O at 2.05 Å, where Sn had 6 O at 2.06 Å. At a charge of 0, with one unpaired electron and 69% of the atoms' spin on one Rh, it has 6 O at 1.98 to 2.02 Å, where Sn had 6 O at 2.06 Å. At a charge of +1, with two unpaired electrons and 57% of the atoms' spin on one Rh, it has 6 O at 1.97 Å, where Sn had 6 O at 2.06 Å. At a charge of +2, with one unpaired electron and 35% of the atoms' spin on one Rh, it has 6 O at 1.94 to 1.96 Å, where Sn had 6 O at 2.06 Å.", "At a charge of +1 the defect can capture an electron from the conduction-band bottom, which frees 1.43 eV. The atoms then move, by 0.9 amu^½ Å in mass-weighted distance, and give 0.55 eV to phonons, so the emission peaks at 0.88 eV. Of that relaxation, 0.29 eV is the correction for the cell's size, mostly for the ions' polarisation beyond it. The motion and its forces are only those within the cell. By the forces that set off that motion, the phonons' mean energy is 76 meV, and so the Huang–Rhys factor is 7.2. That makes the band 0.48 eV wide at half its height in the cold, and 0.50 eV at 300 K. The two states' parabolas cross 0.36 eV up, which is the classical barrier to capture without light. Any error in HSE06's gap passes into these energies. Stiff modes rule the phonons' mean energy, so the Huang–Rhys factor is a lower bound. This isn't the light of a transition within Rh's own d or f shells, which wasn't calculated. In our tests of an earlier version of this method in GaN, emission peaks were 0.15 to 0.9 eV too low, or 4 to 26% of its gap.", "Where Rh has a partly filled d or f shell, its levels are less sure, since r²SCAN misplaces such a shell. At a charge of +2 a state with three unpaired electrons lay lowest in PBEsol, but had some of its charge in a band. So the one that was kept, with one unpaired electron, may be an excited state, and that charge more stable than it seems.", "The energy at a charge of +2 turns on whether one of its orbitals shifts with a band edge from r²SCAN to HSE06, so neither that nor its levels are settled. Whether a charge more positive than +1 is stable isn't known, since that turns on an energy that this method can't give.", "These numbers aren't settled, and are only for information. With the Fermi level at the valence-band top, the formation energy came out at 0.82 eV at a charge of +3 and −1.04 eV at +2. Counted from the valence-band top, the runs put the level (+2/+1) at 0.30 eV.", "O₂ is taken as no richer than at 1000 K and 1 bar, and all else is at 0 K. With the Fermi level less than 0.75 eV above the valence-band top its energy is below zero, so it would form until it had pushed the Fermi level back.", "HSE06 often makes so wide a gap too narrow, by a few tenths of an eV or, in the widest, by over 2 eV, so levels may lie further from one edge or both than is given, and one just inside the true gap may be missed. The edges' error also passes into the formation energies of charged states, and of those with a shallow or localised carrier.", "The chemical potentials rest on energies at 0 K in r²SCAN, by our DFT code, of the elements, the host and any competing phases, each relaxed within its symmetry and searched for lower magnetic states in small cells. Those phases were picked from lists of known and predicted crystals by earlier calculations and learned potentials' estimates, so one may have been missed. Unmeasured cells that seem to be only the host with a little of the guest weren't counted.", "The formation energy depends only on the difference between the two chemical potentials, and other pairs may give the same."], "on HSE06": ["Our DFT code then relaxed the perfect cell and nine of the defect's structures in HSE06, on the same lattice. The perfect cell's atoms hardly moved. The valence-band top and the gap of 2.86 eV are HSE06's by our DFT code for the crystal's own cell, whose atoms were relaxed likewise, but on a k-mesh and with its symmetry kept. That widened the gap by 0.01 eV.", "At each structure's end our DFT code searched for a lower electronic state, with the net spin free. The atoms were held in that search, so it can miss a state that is lower only once they have moved. At a charge of +3 the state that counts is that search's, with two unpaired electrons, and lies 0.60 eV below the state with no net spin from which the search began, which is part of its gain on relaxing.", "At a charge of +3 the defect was also relaxed from the structure and spin that it has in DD-RSH-CAM, which gave no clearly lower state that it holds tightly. At a charge of +2 the defect was also relaxed from the structure and spin that it has in DD-RSH-CAM, which gave the state that counts, whose gain on relaxing is from there.", "As the Fermi level rises through the gap, the defect's charge goes from +1 to 0, then −1. (+1/0) lies 0.97 eV above the valence-band top and 1.89 eV below the conduction-band bottom. (0/−1) lies 2.18 eV above the valence-band top and 0.68 eV below the conduction-band bottom.", "Counting from the valence-band top, the study from r²SCAN's energies, in HSE06's gap of 2.85 eV on r²SCAN's structure, has (+2/+1) at 0.30 eV; (+1/0) at 1.42 eV; (0/−1) at 2.55 eV. Not all of that study's levels are settled.", "At a charge of −1, it has 6 O at 2.05 Å, where Sn had 6 O at 2.06 Å. At a charge of 0, with one unpaired electron and 70% of the atoms' spin on one Rh, it has 6 O at 1.97 to 2.01 Å, where Sn had 6 O at 2.06 Å. At a charge of +1, with two unpaired electrons and 57% of the atoms' spin on one Rh, it has 6 O at 1.96 Å, where Sn had 6 O at 2.06 Å.", "The defect's own relaxation in HSE06 gained 0.86 eV at +3, 0.17 eV at +2, 0.02 eV at +1, 0.01 eV at 0 and 0.00 eV at −1.", "At a charge of +1 the defect can capture an electron from the conduction-band bottom, which frees 1.89 eV. The atoms then move, by 0.9 amu^½ Å in mass-weighted distance, and give 0.63 eV to phonons, so the emission peaks at 1.26 eV. Of that relaxation, 0.30 eV is the correction for the cell's size, mostly for the ions' polarisation beyond it. The motion and its forces are only those within the cell. By the forces that set off that motion, the phonons' mean energy is 79 meV, and so the Huang–Rhys factor is 8.0. That makes the band 0.52 eV wide at half its height in the cold, and 0.55 eV at 300 K. The two states' parabolas cross 0.63 eV up, which is the classical barrier to capture without light. Any error in HSE06's gap passes into these energies. Stiff modes rule the phonons' mean energy, so the Huang–Rhys factor is a lower bound. This isn't the light of a transition within Rh's own d or f shells, which wasn't calculated. This hybrid's light, as it's calculated here, wasn't checked against measurement.", "Where Rh has a partly filled d or f shell, its levels are less sure, since its starting structures and spins come from semilocal functionals, and a hybrid too can misplace such a shell.", "HSE06 often makes so wide a gap too narrow, by a few tenths of an eV or, in the widest, by over 2 eV, so levels may lie further from one edge or both than is given, and one just inside the true gap may be missed."], "on DD-RSH-CAM": ["Our DFT code then relaxed the perfect cell and eight of the defect's structures in DD-RSH-CAM, on the same lattice. The perfect cell's atoms moved by up to 0.01 Å, which gained 0.02 eV, and the defect's structures were given the same moves beforehand. The valence-band top and the gap of 4.14 eV are DD-RSH-CAM's by our DFT code for the crystal's own cell, whose atoms were relaxed likewise, but on a k-mesh and with its symmetry kept. That widened the gap by 0.02 eV. DD-RSH-CAM's share of exact exchange falls from 100% at short range to 24% at long range, which is the inverse of the crystal's electronic permittivity, and is half way between at 0.3 Å.", "A charge of +3 isn't counted, since its last carriers may belong to the host, and stay near the defect only in so small a cell. But it may be a real state of the defect.", "At each structure's end our DFT code searched for a lower electronic state, with the net spin free. The atoms were held in that search, so it can miss a state that is lower only once they have moved. At a charge of +3 the state that counts is that search's, with four unpaired electrons, and lies 0.07 eV below the state with two unpaired electrons from which the search began, which is part of its gain on relaxing.", "At a charge of +2 the defect was also relaxed from the structure and spin that it has in HSE06, which gave no clearly lower state that it holds tightly.", "As the Fermi level rises through the gap, the defect's charge seems to go from +3 to +2, then +1, then 0, then −1. (+3/+2) isn't settled, and came out 0.76 eV above the valence-band top and 3.38 eV below the conduction-band bottom. (+2/+1) lies 1.18 eV above the valence-band top and 2.96 eV below the conduction-band bottom. (+1/0) lies 1.53 eV above the valence-band top and 2.61 eV below the conduction-band bottom. (0/−1) lies 2.82 eV above the valence-band top and 1.32 eV below the conduction-band bottom.", "Counting from the valence-band top, the study from r²SCAN's energies, in HSE06's gap of 2.9 eV, has (+2/+1) at 0.30 eV; (+1/0) at 1.42 eV; (0/−1) at 2.55 eV. That puts (+2/+1) 2.55 eV, (+1/0) 1.43 eV and (0/−1) 0.30 eV below HSE06's conduction-band bottom. Not all of that study's levels are settled.", "At a charge of −1, it has 6 O at 2.05 Å, where Sn had 6 O at 2.06 Å. At a charge of 0, with one unpaired electron and 79% of the atoms' spin on one Rh, it has 6 O at 1.98 to 2.01 Å, where Sn had 6 O at 2.06 Å. At a charge of +1, with two unpaired electrons and 65% of the atoms' spin on one Rh, it has 6 O at 1.95 Å, where Sn had 6 O at 2.06 Å. At a charge of +2, with three unpaired electrons and 82% of the atoms' spin on two O and one Rh, it has 6 O at 1.92 to 2.01 Å, where Sn had 6 O at 2.06 Å. At a charge of +3, with four unpaired electrons and 84% of the atoms' spin on three O and one Rh, it has 6 O at 1.90 to 2.03 Å, where Sn had 6 O at 2.06 Å.", "The defect's own relaxation in DD-RSH-CAM gained 1.40 eV at +3, 0.87 eV at +2, 0.05 eV at +1, 0.01 eV at 0 and 0.01 eV at −1.", "At a charge of +1 the defect can capture an electron from the conduction-band bottom, which frees 2.61 eV. The atoms then move, by 1.0 amu^½ Å in mass-weighted distance, and give 0.72 eV to phonons, so the emission peaks at 1.89 eV. Of that relaxation, 0.30 eV is the correction for the cell's size, mostly for the ions' polarisation beyond it. The motion and its forces are only those within the cell. By the forces that set off that motion, the phonons' mean energy is 81 meV, and so the Huang–Rhys factor is 8.9. That makes the band 0.57 eV wide at half its height in the cold, and 0.59 eV at 300 K. The two states' parabolas cross 1.2 eV up, which is the classical barrier to capture without light. Any error in DD-RSH-CAM's gap passes into these energies. Stiff modes rule the phonons' mean energy, so the Huang–Rhys factor is a lower bound. This isn't the light of a transition within Rh's own d or f shells, which wasn't calculated. This hybrid's light, as it's calculated here, wasn't checked against measurement.", "Where Rh has a partly filled d or f shell, its levels are less sure, since its starting structures and spins come from semilocal functionals, and a hybrid too can misplace such a shell.", "In the study in r²SCAN, the last hole at a charge of +2 is bound hardly more deeply, if at all, than one that traps itself in the perfect crystal, which gains 0.19 eV with its self-interaction avoided. So it may belong or pass to the host, and that charge may not be stable. In our tests on oxides of Zn, Cd or main-group metals, DD-RSH-CAM's gap was usually wider than the measured one, in nine of them by 0.7 eV on average. So this gap may be too wide, and levels may lie nearer one edge or both than is given.", "The search can miss holes that are trapped on separate anions, and the hybrid was given a further start for them only where its notes say so, on one choice of atoms. So a state with several holes may lie lower than any here, by some tenths of an eV or more, which would move or add levels on the valence band's side.", "No charge more positive than +3 was calculated, though it may reach one, so a level may be missing, and the formation energy too high."]}, "run_times": ["HSE06 single point, with a search for lower states, in our DFT code (72 atoms): 282 s on 8 vCPUs (AMD EPYC).", "HSE06 relaxation, with a search for lower states, in our DFT code (72 atoms): 135 s on 8 vCPUs (AMD EPYC).", "HSE06 band edges of the host in our DFT code (6 atoms): 7 s on 16 vCPUs (AMD EPYC).", "HSE06 relaxation of the host's own cell in our DFT code (6 atoms): 16 s on 8 vCPUs (AMD EPYC).", "HSE06 band edges of the host in our DFT code (6 atoms): 15 s on 8 vCPUs (AMD EPYC).", "HSE06 relaxation, with a search for lower states, in our DFT code, 9 runs (72 atoms): 17 to 87 s each on one H200.", "DD-RSH-CAM single point, with a search for lower states, in our DFT code (72 atoms): 334 s on 8 vCPUs (AMD EPYC).", "DD-RSH-CAM relaxation, with a search for lower states, in our DFT code (72 atoms): 217 s on 8 vCPUs (AMD EPYC).", "DD-RSH-CAM band edges of the host in our DFT code (6 atoms): 11 s on 16 vCPUs (AMD EPYC).", "DD-RSH-CAM relaxation of the host's own cell in our DFT code (6 atoms): 16 s on 8 vCPUs (AMD EPYC).", "DD-RSH-CAM band edges of the host in our DFT code (6 atoms): 15 s on 8 vCPUs (AMD EPYC).", "DD-RSH-CAM relaxation, with a search for lower states, in our DFT code, 8 runs (72 atoms): 28 to 131 s each on one H200.", "HSE06 single point, with a search for lower states, in our DFT code (72 atoms): 25 s on one H200.", "DD-RSH-CAM single point, with a search for lower states, in our DFT code (72 atoms): 31 s on one H200.", "HSE06 single point of a reference in our DFT code, 2 runs (1 to 2 atoms): 18 to 22 s each on 8 vCPUs (AMD EPYC).", "r²SCAN single point, with a search for lower states, in our DFT code, 5 runs (72 atoms): 32 to 188 s each on 8 vCPUs (AMD EPYC).", "r²SCAN single point of a reference in our DFT code, 2 runs (1 to 2 atoms): 3 s each on 8 vCPUs (AMD EPYC).", "G₀W₀ of the host in our DFT code (6 atoms): 6 s on 16 vCPUs (AMD EPYC).", "G₀W₀ of a doped supercell in our DFT code (72 atoms): 86 s on 16 vCPUs (Intel Xeon)."]}